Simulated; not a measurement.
{"formula": "LiUTa2N4", "space_group": "P2/m", "property": "band gap", "method": {"name": "HSE06, without phonons or spin–orbit coupling", "program": "dft", "known_error": "In our tests HSE06 left no gap in two magnets that are measured to have one of about 1 eV or more."}, "notes": ["The calculation keeps the crystal's symmetry, so it could miss a gap that needs orbitals or charges to order, or atoms to pair.", "The remaining notes are on the crystal's structure and ground state.", "A partly filled 5f shell has several states in r²SCAN, and a calculation can end in one that is up to 0.1 eV per atom above the lowest, with another gap and another ranking of the magnetic orders. In our tests, r²SCAN's volumes for metals with moments on uranium ran from 4% too small to 7% too large. In our tests against measurement, r²SCAN bound U₂N₃ too strongly, by 0.12 to 0.15 eV per atom, though it had UN's formation energy right.", "DFT can miss strong correlation in the 5f bands of uranium, so the real states at the Fermi level may be quite different.", "r²SCAN can give a metal moments that are too large, or that the real one lacks, and can choose the wrong order."], "caution": "The crystal's structure or ground state is in some doubt; see the notes after the results.", "structure": {"cell": {"a": 5.416, "b": 3.159, "c": 5.525, "beta": 107.31}, "sites": [["Li", "1a", 0, 0, 0], ["U", "1e", 0.5, 0.5, 0], ["Ta", "1f", 0, 0.5, 0.5], ["Ta", "1g", 0.5, 0, 0.5], ["N", "2m", 0.226, 0, 0.7328], ["N", "2n", 0.2596, 0.5, 0.2746]], "relaxed_in": "r²SCAN", "starting_structure": "a calculated one from the Alexandria database"}, "values": {"band_gap_eV": 0.0}, "ground_state": {"method": "r²SCAN", "program": "dft", "energy_above_hull_meV_per_atom": 48, "band_gap_eV": 0.0, "band_gap_with_spin_orbit_eV": 0.0, "magnetic_order": "antiferromagnetic"}, "notes_on_the_results": {"notes": ["The remaining notes are on the crystal's structure and ground state.", "The ground state's moments on uranium are the spins alone, without the orbital moments that spin–orbit coupling brings. The real moments on uranium, and their order, may be quite different, and in many such metals they vanish."]}, "run_times": {"this_property": ["HSE06 single point with band energies, 2 runs (16 atoms, 108 k-points, bands at 13 k-points, spin-polarised): 20 min each on 16 vCPUs.", "PBEsol+U single point, 3 runs (16 atoms, 18 k-points, spin-polarised): 11 to 14 s each on 4 vCPUs (Intel Xeon), summing to 37 s.", "PBEsol+U search for the lowest filling of the orbitals (16 atoms, 18 k-points, spin-polarised, light settings): 36 s on 4 vCPUs (Intel Xeon).", "Together these used 11 vCPU-hours."]}}